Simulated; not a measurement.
{"series": "The residual resistivity of Cu (fcc) with defects, about 12 for each 100 of all the crystal's sites", "what_changes": "the defect", "about": "These values are gathered from the members' own records, and the series may have further members that aren't given here. A pair of members is compared in the methods that have both. The methods disagree on it if two put it in opposite orders, each by more than any stated margin, and it's otherwise too close to tell if one is within that margin. Signs are counted likewise. A percentage is null where the mean size is within the margin. Agreement between methods doesn't show that they're right.", "quantities": [{"quantity": "the residual resistivity, in µΩ·cm", "methods_and_checks": [{"for": ["Ag on sites of Cu", "Al on sites of Cu", "As on sites of Cu", "Cl on sites of Cu", "Co on sites of Cu", "F on sites of Cu", "Ga on sites of Cu", "Ge on sites of Cu", "Hf on sites of Cu", "Ir on sites of Cu", "Mg on sites of Cu", "Mn on sites of Cu", "Mo on sites of Cu", "Nb on sites of Cu", "P on sites of Cu", "Pt on sites of Cu", "Re on sites of Cu", "Rh on sites of Cu", "Ru on sites of Cu", "S on sites of Cu", "Sb on sites of Cu", "Si on sites of Cu", "Ta on sites of Cu", "Ti on sites of Cu", "W on sites of Cu", "Zn on sites of Cu", "Zr on sites of Cu"], "about": "The Kubo–Greenwood formula on plane-wave DFT in VASP, with our own extrapolation from an added scattering rate η to none, in three random supercells of about 200 sites, with their atoms at rest after relaxations by a learned potential and then PBEsol. The cells' scatter leaves a value unsure by several per cent or more, in all the methods alike, so close members' order is unsure. We didn't calculate whether a crystal would hold so much disorder. We compared about 680 of our results with about 3 defects for each 100 sites, in PBEsol, with the dilute limit by another method and program, which they needn't match exactly. In hosts with ample carriers, about 530 defects with no spin gave a median of 0.99 times that limit, with four fifths between 0.78 and 1.22 times, and all between 0.3 and 2.5. Another 70 weak scatterers, whose limit is under 5 µΩ·cm, gave 0.8 to 2.3 times, and 34 that were run with spin 0.2 to 1.9. In semimetals and other hosts with few carriers, 46 gave 0.1 to 3.3 times. That leaves out the cases that we call unresolved and ten whose guests lay in another place, and no larger amount was compared. The functionals share these errors, so their spread is no bound on them. This method narrowly passed its lab check on crystals. r²SCAN (or PBEsol, for three with moments) was off by a factor of 1.32 on average, where our limit for passing is 1.35, against the measured residual resistivities of 21 crystals with 2 to 26% of vacancies or solutes. It gave 0.6 to 1.3 times the measured value, but 3.5 times for one nitride whose perfect crystal is unstable. It put in the right order all ten pairs that differ only in amount, and whose measured values differ by over 20%. None had interstitials or exchanged atoms, and none was of NiAl, TiN, Ru, Mo, Rh or Ir."}, {"for": ["C between the sites", "H between the sites", "N between the sites", "O between the sites"], "about": "The Kubo–Greenwood formula on plane-wave DFT in VASP, with our own extrapolation from an added scattering rate η to none, in three random supercells of about 200 sites, with their atoms at rest after relaxations by a learned potential and then PBEsol. That potential alone chose the place between the sites. The cells' scatter leaves a value unsure by several per cent or more, in all the methods alike, so close members' order is unsure. We didn't calculate whether a crystal would hold so much disorder. We compared about 680 of our results with about 3 defects for each 100 sites, in PBEsol, with the dilute limit by another method and program, which they needn't match exactly. In hosts with ample carriers, about 530 defects with no spin gave a median of 0.99 times that limit, with four fifths between 0.78 and 1.22 times, and all between 0.3 and 2.5. Another 70 weak scatterers, whose limit is under 5 µΩ·cm, gave 0.8 to 2.3 times, and 34 that were run with spin 0.2 to 1.9. In semimetals and other hosts with few carriers, 46 gave 0.1 to 3.3 times. That leaves out the cases that we call unresolved and ten whose guests lay in another place, and no larger amount was compared. The functionals share these errors, so their spread is no bound on them. This method narrowly passed its lab check on crystals. r²SCAN (or PBEsol, for three with moments) was off by a factor of 1.32 on average, where our limit for passing is 1.35, against the measured residual resistivities of 21 crystals with 2 to 26% of vacancies or solutes. It gave 0.6 to 1.3 times the measured value, but 3.5 times for one nitride whose perfect crystal is unstable. It put in the right order all ten pairs that differ only in amount, and whose measured values differ by over 20%. None had interstitials or exchanged atoms, and none was of NiAl, TiN, Ru, Mo, Rh or Ir."}], "members": [{"member": "Ag on sites of Cu", "r²SCAN": 0.9, "PBEsol": 0.93, "LDA": 0.95}, {"member": "Al on sites of Cu", "r²SCAN": 9.3, "PBEsol": 8.8, "LDA": 8.7}, {"member": "As on sites of Cu", "r²SCAN": 60.1, "PBEsol": 56.3, "LDA": 56.3}, {"member": "C between the sites", "r²SCAN": 98.4, "PBEsol": 95.9, "LDA": 96.1}, {"member": "Cl on sites of Cu", "note": "In the relaxation up to 62% of a cell's atoms on sites moved by over 0.6 Å, so the lattice has partly rebuilt itself, and the name says only how it began. A cell changed its shape by 13%, which a film's surroundings might not allow.", "r²SCAN": 111.0, "PBEsol": 107.0, "LDA": 106.0}, {"member": "Co on sites of Cu", "note": "In r²SCAN the cells differ so much that the value is over 15% unsure. Its moments began parallel, and its electrons' spins never flip. Unaligned moments or spin–orbit coupling could raise the value, perhaps severalfold, as in PBEsol one spin conducts 30 times as well as the other. r²SCAN tends to overestimate metals' moments. The methods differ by over 30%. It rests on only 2 of the three cells.", "PBEsol": 7.3, "r²SCAN": 1.7, "LDA": 13.2}, {"member": "F on sites of Cu", "note": "In the relaxation up to 15% of a cell's atoms on sites moved by over 0.6 Å, so the lattice has partly rebuilt itself, and the name says only how it began.", "r²SCAN": 68.3, "PBEsol": 65.2, "LDA": 64.8}, {"member": "Ga on sites of Cu", "r²SCAN": 9.2, "PBEsol": 8.8, "LDA": 8.8}, {"member": "Ge on sites of Cu", "r²SCAN": 28.5, "PBEsol": 27.0, "LDA": 27.1}, {"member": "H between the sites", "r²SCAN": 14.8, "PBEsol": 13.1, "LDA": 13.0}, {"member": "Hf on sites of Cu", "r²SCAN": 106.0, "PBEsol": 106.0, "LDA": 106.0}, {"member": "Ir on sites of Cu", "r²SCAN": 68.3, "PBEsol": 69.4, "LDA": 69.0}, {"member": "Mg on sites of Cu", "r²SCAN": 6.5, "PBEsol": 6.2, "LDA": 6.0}, {"member": "Mn on sites of Cu", "note": "Its moments are collinear, in the lowest order of one or two starts, and its electrons' spins never flip. Unaligned moments or spin–orbit coupling could raise the value. r²SCAN tends to overestimate metals' moments. The methods differ by over 30%. It rests on only 2 of the three cells. ", "PBEsol": 33.2, "r²SCAN": 21.5, "LDA": 42.6}, {"member": "Mo on sites of Cu", "note": "Its moments began parallel, and its electrons' spins never flip. Unaligned moments or spin–orbit coupling could raise the value. r²SCAN tends to overestimate metals' moments.", "PBEsol": 135.0, "r²SCAN": 137.0, "LDA": 134.0}, {"member": "N between the sites", "r²SCAN": 134.0, "PBEsol": 129.0, "LDA": 130.0}, {"member": "Nb on sites of Cu", "r²SCAN": 125.0, "PBEsol": 124.0, "LDA": 123.0}, {"member": "O between the sites", "r²SCAN": 96.7, "PBEsol": 93.8, "LDA": 94.0}, {"member": "P on sites of Cu", "r²SCAN": 67.2, "PBEsol": 63.3, "LDA": 63.3}, {"member": "Pt on sites of Cu", "note": "Spin–orbit coupling, which these values lack, raised the resistivity of a lone defect of their sort by 16% in our other runs.", "r²SCAN": 16.6, "PBEsol": 17.2, "LDA": 17.3}, {"member": "Re on sites of Cu", "r²SCAN": 149.0, "PBEsol": 145.0, "LDA": 144.0}, {"member": "Rh on sites of Cu", "r²SCAN": 41.5, "PBEsol": 42.5, "LDA": 42.7}, {"member": "Ru on sites of Cu", "r²SCAN": 110.0, "PBEsol": 109.0, "LDA": 109.0}, {"member": "S on sites of Cu", "r²SCAN": 123.0, "PBEsol": 116.0, "LDA": 115.0}, {"member": "Sb on sites of Cu", "note": "In the relaxation up to 25% of a cell's atoms on sites moved by over 0.6 Å, so the lattice has partly rebuilt itself, and the name says only how it began. A cell changed its shape by 6%, which a film's surroundings might not allow.", "r²SCAN": 46.1, "PBEsol": 43.1, "LDA": 43.1}, {"member": "Si on sites of Cu", "r²SCAN": 28.5, "PBEsol": 26.8, "LDA": 26.7}, {"member": "Ta on sites of Cu", "r²SCAN": 123.0, "PBEsol": 122.0, "LDA": 121.0}, {"member": "Ti on sites of Cu", "r²SCAN": 114.0, "PBEsol": 114.0, "LDA": 115.0}, {"member": "W on sites of Cu", "r²SCAN": 138.0, "PBEsol": 136.0, "LDA": 135.0}, {"member": "Zn on sites of Cu", "r²SCAN": 1.9, "PBEsol": 1.9, "LDA": 1.9}, {"member": "Zr on sites of Cu", "r²SCAN": 115.0, "PBEsol": 113.0, "LDA": 113.0}], "agreement": {"margin": 2.0, "all methods": {"on_each_member's_sign": {"agree": 28, "disagree": 0, "too_close_to_tell": 3}, "on_each_pair's_order": {"agree": 437, "disagree": 5, "too_close_to_tell": 23}}, "PBEsol against r²SCAN": {"on_each_member's_sign": {"agree": 28, "disagree": 0, "too_close_to_tell": 3}, "on_each_pair's_order": {"agree": 441, "disagree": 2, "too_close_to_tell": 22}, "mean_difference": -1.11, "mean_absolute_difference_as_percent_of_the_mean_size": 3.4, "mean_absolute_difference_in_changes_between_members_as_percent_of_their_mean_size": 5.5}, "LDA against r²SCAN": {"on_each_member's_sign": {"agree": 28, "disagree": 0, "too_close_to_tell": 3}, "on_each_pair's_order": {"agree": 437, "disagree": 5, "too_close_to_tell": 23}, "mean_difference": -0.789, "mean_absolute_difference_as_percent_of_the_mean_size": 4.5, "mean_absolute_difference_in_changes_between_members_as_percent_of_their_mean_size": 7.5}}}]}